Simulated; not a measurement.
{"formula": "Ta3SiN4", "space_group": "Pm-3m", "property": "electron–phonon coupling and superconductivity", "method": {"name": "An attempt at harmonic phonons and their coupling to the electrons by linear response in r²SCAN, without spin–orbit coupling", "program": "dft", "known_error": "In our tests, several metals that have been made had an imaginary phonon in PBEsol, and of the 48 that didn't, three had one in r²SCAN."}, "values": {"electron_phonon_coupling_lambda": null, "superconducting_temperature_K": null}, "structure": {"cell": {"a": 4.391}, "sites": [["Ta", "3c", 0, 0.5, 0.5], ["Si", "1a", 0, 0, 0], ["N", "1b", 0.5, 0.5, 0.5], ["N", "3d", 0.5, 0, 0]], "relaxed_in": "r²SCAN", "starting_structure": "an ordered model of a disordered alloy, made by putting other elements into a structure from the Materials Project or the Crystallography Open Database and relaxing it with the learned potential PET-OMat"}, "ground_state": {"method": "r²SCAN", "program": "dft", "energy_above_hull_meV_per_atom": 782, "magnetic_order": "none"}, "notes_on_the_results": {"notes": ["No value is given. In r²SCAN it has an imaginary harmonic phonon, of 53.1i meV at Γ. The crystal may distort, or be held by its atoms' own motion, or the functional may be wrong. Over the three modes of that frequency, N has 90% of the atoms' mean square displacement and Si 10%. Of the mean square motion between N and its nearest neighbours (Ta and Si), 46% is along the bonds and the rest across them. The run stops at the first phonon past about 2.5i meV, so any that it hadn't reached may be more strongly imaginary. Spin–orbit coupling is left out, which may matter with Ta."]}, "run_times": {"this_property": ["r²SCAN single point, 2 runs (8 atoms): 4 s (108 k-points) and 7 s (11×11×11 k-mesh) on 4 vCPUs (AMD EPYC).", "r²SCAN relaxation (8 atoms, 500 k-points, 4 steps): 7 s on 4 vCPUs (AMD EPYC).", "r²SCAN DFPT electron–phonon coupling with its ground state, Boltzmann resistivity and Eliashberg equations, stopped early after an imaginary phonon (8 atoms, 9×9×9 k-mesh, 3×3×3 q-mesh): 2.1 min on 60 vCPUs (Intel Xeon).", "Together these used 2.1 vCPU-hours."]}}